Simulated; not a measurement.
{"formula": "LiNbO3", "space_group": "R-3c", "property": "Seebeck coefficient against doping and temperature", "of": {"carriers": "holes"}, "method": {"name": "Boltzmann equation at a constant relaxation time, on r²SCAN's bands with spin–orbit coupling", "program": "The DFT code and BoltzTraP2 26.3.1"}, "notes": ["BoltzTraP2 interpolated the bands from 308 k-points that symmetry leaves distinct, and misses further points near the edges by about 2 meV.", "Each mass is that of one parabolic band with as many holes and the same conductivity or Seebeck coefficient.", "The values without an axis are for grains of all orientations side by side.", "While one sign of carrier conducts, the coefficient depends on how the relaxation time changes with energy, and not on its length. The second set of values has scattering in proportion to the density of states, which in doped crystals missed measurements by more, nearly always falling short, and sometimes had the wrong sign.", "Doping only moves the Fermi level in the static crystal's bands, which is crude at 10²¹ per cm³. Phonon drag and polarons are left out, and whether the crystal can be so doped or so heated isn't calculated.", "The remaining notes are on the crystal's structure and ground state.", "The gap in r²SCAN is typically 20 to 30% too narrow, by our tests."], "caution": "Some of these results are doubtful; see the notes after them.", "values": {"net_doping_per_cm3": [1e+18, 1e+19, 1e+20, 1e+21], "seebeck_coefficient_microvolt_per_K": {"300 K": [742, 544, 347, 166], "600 K": [847, 649, 452, 260], "900 K": [911, 713, 515, 320]}, "seebeck_coefficient_with_scattering_by_density_of_states_microvolt_per_K": {"300 K": [670, 472, 277, 102], "600 K": [778, 580, 382, 193], "900 K": [849, 651, 454, 261]}, "seebeck_coefficient_by_axis_microvolt_per_K": {"a": {"300 K": [733, 535, 339, 157], "600 K": [838, 640, 443, 252], "900 K": [903, 705, 507, 312]}, "c": {"300 K": [759, 561, 364, 181], "600 K": [861, 663, 466, 272], "900 K": [923, 725, 527, 331]}}, "conductivity_over_relaxation_time_1e18_per_ohm_m_s": {"300 K": [0.01, 0.1, 1.0, 8.7], "600 K": [0.007, 0.07, 0.69, 6.5], "900 K": [0.0057, 0.057, 0.57, 5.5]}, "conductivity_over_relaxation_time_by_axis_1e18_per_ohm_m_s": {"a": {"300 K": [0.01, 0.1, 0.99, 8.3], "600 K": [0.0064, 0.064, 0.64, 6.0], "900 K": [0.005, 0.05, 0.5, 4.9]}, "c": {"300 K": [0.01, 0.1, 1.0, 9.5], "600 K": [0.008, 0.08, 0.8, 7.7], "900 K": [0.0069, 0.069, 0.69, 6.8]}}, "fermi_level_below_the_valence_band_top_eV": {"300 K": [-0.16, -0.1, -0.04, 0.03], "600 K": [-0.39, -0.27, -0.15, -0.03], "900 K": [-0.64, -0.46, -0.28, -0.1]}, "conductivity_mass_in_electron_masses": {"300 K": [2.8, 2.8, 2.8, 3.2], "600 K": [4.1, 4.1, 4.1, 4.3], "900 K": [5.0, 5.0, 5.0, 5.1]}, "seebeck_mass_in_electron_masses": {"300 K": [6.9, 6.9, 6.9, 7.1], "600 K": [7.7, 7.8, 7.8, 7.9], "900 K": [8.4, 8.5, 8.5, 8.6]}, "highest_power_factor_over_relaxation_time_1e10_W_per_m_K2_s": {"300 K": 24, "600 K": 44, "900 K": 56}, "doping_at_that_power_factor_per_cm3": {"300 K": 1e+21, "600 K": 1e+21, "900 K": 1e+21}, "seebeck_coefficient_at_that_power_factor_microvolt_per_K": {"300 K": 166, "600 K": 260, "900 K": 320}, "gap_of_these_bands_eV": 2.97}, "structure": {"cell": {"a": 5.185, "c": 13.688}, "sites": [["Li", "6a", 0, 0, 0.25], ["Nb", "6b", 0, 0, 0], ["O", "18e", 0.3784, 0, 0.25]], "relaxed_in": "r²SCAN", "starting_structure": "a calculated one from the Materials Project"}, "ground_state": {"method": "r²SCAN", "program": "dft", "energy_above_hull_meV_per_atom": 32, "magnetic_order": "none"}, "notes_on_the_results": {"notes": ["The bands have a gap of 2.97 eV, against a gap of 2.97 eV without spin–orbit coupling.", "Within 0.3 eV of their top, the valence bands have maxima at a point near k = (0.15, 0.15, 0) (6 valleys), at a point near k = (0, 0.1, 0.55) (2 valleys, 0.05 eV lower), at a point near k = (0, 0, 0.61) (2 valleys, 0.09 eV lower), at Γ (one valley, 0.28 eV lower) and further off at other points. Here k is in the reciprocal axes of the conventional cell. Valleys with a barrier of under 15 meV between them count as one.", "The highest power factor is sought among the dopings of 10¹⁷ to 10²¹ per cm³ that give the coefficient the carriers' own sign, and leave the Fermi level within 0.5 eV of the gap. At 300, 600 and 900 K it is still rising at one of those limits.", "The remaining notes are on the crystal's structure and ground state.", "The crystal lies 32 meV per atom above another structure of this formula, a measured one (COD 2101175) in space group R3c."], "on_the_method": {"known_error": "In our only tests with gaps over 1 eV in r²SCAN, on three oxides and TiCoSb, whose gaps reach 2.2 eV, it fell short of all 14 measured coefficients, typically by a third."}}, "run_times": {"this_property": ["r²SCAN+SOC single point with band energies, 3 runs (10 atoms, 108 k-points): from 7 s (bands at 44 k-points) to 12 s (bands at 143 k-points) on 16 vCPUs, summing to 30 s.", "BoltzTraP2, band interpolation and Boltzmann transport (10 atoms, 11 bands, 308 irreducible k-points): 6 s on 4 vCPUs (AMD EPYC).", "BoltzTraP2, band interpolation and search for valleys (10 atoms, 11 bands, 308 irreducible k-points): 3 s on 4 vCPUs (AMD EPYC).", "Together these used 8.6 vCPU-minutes."]}}